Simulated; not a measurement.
{"reaction": "[TiO(OH)₄]²⁻ + C₇H₆O₃ ⇌ [Ti(C₇H₄O₃)(OH)₄]²⁻ + H₂O", "what": "Exchange of hydroxide, oxide or water for C₇H₆O₃, to give Ti(IV) with 1 × salicylate, at a net charge of −2", "ligand": {"name": "salicylate", "as_a_neutral_molecule": "C₇H₆O₃", "SMILES_without_its_movable_protons,_and_with_its_donors_numbered": "[O-:1]c1ccccc1C([O-:2])=[O:3]"}, "about": "An equilibrium in water at 25 °C and infinite dilution, of the sort that decides what wet etches, cleans and polishes dissolve and keep in solution. A complex here has one central atom, and is given in its lowest form found, with whatever number of bound waters that has. Ions and ligands are crossed to fill series, so many of these species would really precipitate, polymerise or react further, or form too slowly to be seen, and none of that is considered.", "series": ["Exchange of hydroxide, oxide or water for C₇H₆O₃, to give M(IV) with 1 × salicylate, at a net charge of −2", "Exchange of hydroxide, oxide or water for L, with a charge of 0, to give Ti(IV) with 1 × L, at a net charge of −2", "Exchange of hydroxide, oxide or water for C₇H₆O₃, to give Ti(IV) with n × salicylate, at a net charge of −2", "Exchange of hydroxide, oxide or water for C₇H₆O₃, to give Ti(IV) with 1 × salicylate, at a net charge of q"], "method": {"solvent": "There are two models of the water, both inside a continuum. The fuller one gives each solute 12 explicit outer waters, beyond any that are bound to its centre. The other has no outer waters. The continuum has no hydrogen bonds, and hydrates small or highly charged ions too weakly, so without outer waters a reaction that neutralises charge is often too favourable by many powers of ten.", "structures": "The learned potential OrbMol-v2, with a cheap continuum and corrections from DFT, searched the number of bound waters, the donors, the protons' places, the shape and the conformation. The lowest forms were then relaxed in B3LYP-D4 by PySCF, in C-PCM water with SMD's radii, with def2-SVP on H to F, def2-TZVP on heavier atoms (less the main groups' f functions), and diffuse functions on N, chalcogens and halogens. They were ranked by their free energy in ωB97M-V, the main method, less 8 kJ/mol for each bound water, which is our estimate of its gain from outer waters. The lowest was given outer waters, as were any close second and any likely form with one or two more bound waters, which may last only among outer ones. The lowest of those was then taken, by that method and the potential's vibrations, or by DFT's own where those were in doubt. It's used in every method. The model with no outer waters uses the form from which that cluster was begun, which needn't be its own lowest. Except under its clusters, a species is described below as it is with no outer waters.", "outer_waters": "The learned potential searched about 250 arrangements of the outer waters on that form, and B3LYP-D4 relaxed the whole of the likeliest cluster in which the solute keeps its protons and ligands. Its vibrations are from one-sided differences of DFT's forces, less the potential's estimate of their anharmonic error. A solute X has the chemical potential of X(H₂O)₁₂, less that of (H₂O)₁₂ at a twelfth of the liquid's concentration. One minimum so stands for the liquid's many arrangements. Bound waters may come off as it relaxes, which leaves more than 12 outer ones, and those further ones are subtracted at water's own chemical potential. The solute's conformation isn't searched again among the waters, so it may keep an inner hydrogen bond that they would really open. A free ligand, or an ion with only water's ligands, usually has the mean of two or three independent searches. Any CCSD(T) value with outer waters is ωB97M-V's, plus what CCSD(T) changes in the reaction without them, in which each proton is for this counted as H₃O⁺ less H₂O. There is none if a species has another form among the waters.", "free_energies": "All methods share the terms for nuclear motion: a rigid rotor with B3LYP-D4's unscaled harmonic vibrations, from differences of its forces, with Grimme's free-rotor entropy for modes under about 100 cm⁻¹. Small imaginary wavenumbers, which waters' nearly free turns often give, count as real. The terms include the spin's multiplicity and the symmetry number, which for a complex and its clusters is that of its donors on the nearest ideal polyhedron, halved if it's chiral and its ligand isn't. A linear complex has the whole molecule's, if that is larger. Other forms, conformers and orbital degeneracy aren't counted. Solutes are at 1 mol/L, and water is the pure liquid.", "stand_ins": "So it searched again, with a closed-shell element standing in for the centre, for the forms and outer waters of [TiO(OH)₄]²⁻, and for the forms and outer waters of [Ti(C₇H₄O₃)(OH)₄]²⁻. DFT relaxed both results with the real element, and the second was taken if it was clearly lower or a new form.", "energies": "Final energies are single points by PySCF, in the def2-TZVPD basis with density fitting, in SMD's continuum of water at 25 °C, with SMD18's radii for Br and I and at least 2 Å for each metal. Elements past Kr have def2's scalar-relativistic core potentials, and there is no other relativity, no spin–orbit coupling and no counterpoise correction. The second continuum is C-PCM, with 1.2 times the van der Waals radii (1.32 Å for H, and at least 2.4 Å for metals) and no surface tensions. The values in a vacuum are on the same structures. There most ions with two or more negative charges don't bind their last electrons, which only the basis holds in. CCSD(T) is a composite estimate of its basis limit in a vacuum, with ωB97M-V's solvation energy added: Hartree–Fock in quadruple zeta, MP2's correlation extrapolated from triple and quadruple zeta (both by PySCF), and Psi4's DLPNO-CCSD(T) less its local MP2 in triple zeta, with its normal cut-offs, but for a tight one on pairs and looser ones on triples. The bases are jun-cc-pV(n+d)Z for H, B to F and Al to Cl, cc-pwCVnZ for the d block, and aug-cc-pwCVnZ less its highest diffuse shell for the heavier p block, with core potentials from Cu on. The d block's outer cores and the heavier p block's d shells are correlated, and other cores are frozen. On 14 small reactions of ours, the local approximation was 0.014 eV (0.6% of their mean size) from canonical CCSD(T) on average, and at most 0.04 eV (3%), and bound every complex a little too weakly. The local approximation can err more for a metal's oxo ions than for other species. On seven such reactions it was within 0.04 eV of canonical CCSD(T) for four, and off by 1.0, 2.2 and 2.3 powers of ten for the rest, the last being for HMnO₄'s pKa with no outer waters, which it puts at −2.0 against the canonical −4.3 (about 50% off).", "water": "With outer waters, a water molecule's chemical potential is the step from (H₂O)₁₂ to (H₂O)₁₃, by the means of about 16 searches of each. Without them, it's that of one molecule in the continuum, at 55.34 mol/L.", "properties": "Charges, spins and Wiberg's bond orders are of ωB97M-V's orbitals in SMD, in intrinsic atomic orbitals that are built on the free atoms' Hartree–Fock orbitals. The frontier levels are that calculation's too, where the lowest empty one is often a diffuse state, and the dipole is about the centre of mass.", "tests": "Of 464 species that were searched again with twice the starts, 13 came out over 14 kJ/mol lower with outer waters, which is 2.5 powers of ten in a constant, and 13 as much higher. The largest fall was 25 kJ/mol. Of 925 searches of outer waters on ions that had several, 1 ended over 25 kJ/mol above their middle one, or the lower of two. Such a stray is left out, but wouldn't be noticed in a complex with a ligand, which nearly always has only one. In 189 reactions with no outer waters, ωB97M-V/def2-QZVPPD was 2.9 kJ/mol from the main method on average (4.2% of their free energies' mean size). In 189 reactions with no outer waters, ωB97M-V by Psi4 was 0.9 kJ/mol from the main method on average (1.3% of their free energies' mean size).", "runs": "The runs below include those on rival forms, whose warnings needn't apply to the forms that are used."}, "results": [{"model": "with 12 outer waters", "equation": "[TiO(OH)₄]²⁻ + C₇H₆O₃ ⇌ [Ti(C₇H₄O₃)(OH)₄]²⁻ + H₂O", "known_error": "We found too few measured constants of this sort to check it. As a rough guide, this is the check of our binding constants. Against 553 binding constants that were measured, or follow from measured constants, ωB97M-V's values with 12 outer waters were 2.5 powers of ten off on average (50% of their mean size), with a mean error of +1.8.", "scatter": "Independent searches of one solute's outer waters scatter by about 6 kJ/mol, which here is a standard deviation of about 1.4 in the value.", "log₁₀ K of exchange": {"ωB97M-V": 11.7, "PBE0-D3(BJ)": 10.7, "r²SCAN-D4": 11.6}}, {"model": "with no outer waters", "equation": "[TiO(OH)₄]²⁻ + C₇H₆O₃ ⇌ [Ti(C₇H₄O₃)(OH)₄]²⁻ + H₂O", "known_error": "We found too few measured constants of this sort to check it. As a rough guide, this is the check of our binding constants. Against 553 binding constants that were measured, or follow from measured constants, ωB97M-V's values with no outer waters were 9.3 powers of ten off on average (185% of their mean size), with a mean error of +9.3.", "log₁₀ K of exchange": {"ωB97M-V": 12.5, "PBE0-D3(BJ)": 12.5, "r²SCAN-D4": 13.5, "LC-ωPBE-D3(BJ)": 12.0}, "in_another_continuum": {"ωB97M-V in C-PCM": 15.5}}], "free_energy's_parts_kJ_per_mol": {"ωB97M-V energy in a vacuum": -218.6, "ωB97M-V SMD solvation": 134.1, "B3LYP-D4 nuclear motion, with spin and symmetry": 13.0, "total with no outer waters": -71.4, "ωB97M-V change to the model with outer waters": 4.5, "total with 12 outer waters": -66.9}, "species": [{"species": "[TiO(OH)₄]²⁻", "spin": "singlet", "coordination_number": 5, "shape": "distorted square pyramidal", "bonds_to_the_centre": [{"donor": "O", "B3LYP-D4_lengths_Å": [1.699], "ωB97M-V_bond_orders": [1.61]}, {"donor": "OH", "B3LYP-D4_lengths_Å": [1.986, 1.986, 1.986, 1.987], "ωB97M-V_bond_orders": [0.59, 0.59, 0.59, 0.59]}], "ωB97M-V_charges_e": {"Ti": 1.4, "OH, on average": -0.62, "O": -0.92}, "most_positive_proton": {"on": "O", "ωB97M-V_charge_e": 0.368, "B3LYP-D4_bond_length_Å": 0.968}, "ωB97M-V_levels_eV": {"highest filled": -9.568, "lowest empty": 0.931}, "ωB97M-V_dipole_D": 0.62, "ωB97M-V_SMD_solvation_energy_kJ_per_mol": -952.8, "CCSD_T1_diagnostic": 0.0246, "B3LYP-D4_zero_point_energy_kJ_per_mol": 137.0, "symmetry_number": 4, "searched": {"relaxations by the learned potential": 528, "constitutions ranked by DFT": 25, "forms that DFT began to relax": 16}, "other_forms": [{"form": "[Ti(OH)₆]²⁻", "spin": "singlet", "shape": "octahedral", "donors": {"OH": 6}, "free_energy_above_it_with_no_outer_waters_kJ_per_mol": {"ωB97M-V": 21.9, "PBE0-D3(BJ)": 25.0, "r²SCAN-D4": 15.3, "LC-ωPBE-D3(BJ)": 30.5}}, {"form": "[TiO₂(OH)₂]²⁻", "spin": "singlet", "shape": "tetrahedral", "donors": {"OH": 2, "O": 2}, "free_energy_above_it_with_no_outer_waters_kJ_per_mol": {"ωB97M-V": 20.9, "PBE0-D3(BJ)": 13.7, "r²SCAN-D4": 19.2, "LC-ωPBE-D3(BJ)": 15.7}}], "forms_compared_with_outer_waters": {"about": "Each is from its own search, and as DFT left it. Their free energies are by ωB97M-V and the learned potential's vibrations, and are unsure by about 10 kJ/mol. ", "forms": [{"form": "[TiO(OH)₄]²⁻", "spin": "singlet", "shape": "square pyramidal", "donors": {"OH": 4, "O": 1}, "free_energy_kJ_per_mol": 0}, {"form": "[Ti(OH)₆]²⁻", "spin": "singlet", "shape": "octahedral", "donors": {"OH": 6}, "free_energy_kJ_per_mol": 19}]}, "its_clusters_with_outer_waters": [{"hydrogen_bonds_given_to_the_outer_waters": 1, "hydrogen_bonds_taken_from_them": 8, "ωB97M-V_charge_on_them_e": -0.67, "B3LYP-D4_bonds_to_the_centre_Å": {"O": [1.688], "OH": [1.976, 1.983, 1.992, 2.008]}, "ωB97M-V_chemical_potential_less_that_with_no_outer_waters_kJ_per_mol": -42.1}, {"hydrogen_bonds_given_to_the_outer_waters": 4, "hydrogen_bonds_taken_from_them": 10, "ωB97M-V_charge_on_them_e": -0.76, "B3LYP-D4_bonds_to_the_centre_Å": {"O": [1.701], "OH": [1.979, 1.98, 1.982, 1.982]}, "ωB97M-V_chemical_potential_less_that_with_no_outer_waters_kJ_per_mol": -54.4}]}, {"species": "C₇H₆O₃", "spin": "singlet", "the_ligands'_movable_protons_are_on": {"phenolic O": 1, "carboxyl O": 1}, "most_positive_proton": {"on": "O", "ωB97M-V_charge_e": 0.435, "B3LYP-D4_bond_length_Å": 0.976}, "ωB97M-V_most_negative_donor's_charge_e": -0.59, "ωB97M-V_levels_eV": {"highest filled": -8.823, "lowest empty": 0.393}, "ωB97M-V_dipole_D": 3.48, "ωB97M-V_SMD_solvation_energy_kJ_per_mol": -26.5, "CCSD_T1_diagnostic": 0.0147, "B3LYP-D4_zero_point_energy_kJ_per_mol": 313.2, "symmetry_number": 1, "searched": {"relaxations by the learned potential": 176, "constitutions ranked by DFT": 2, "forms that DFT began to relax": 3}, "its_clusters_with_outer_waters": [{"hydrogen_bonds_given_to_the_outer_waters": 1, "hydrogen_bonds_taken_from_them": 3, "ωB97M-V_charge_on_them_e": -0.01, "ωB97M-V_chemical_potential_less_that_with_no_outer_waters_kJ_per_mol": 15.4}, {"hydrogen_bonds_given_to_the_outer_waters": 1, "hydrogen_bonds_taken_from_them": 3, "ωB97M-V_charge_on_them_e": 0.0, "ωB97M-V_chemical_potential_less_that_with_no_outer_waters_kJ_per_mol": 11.0}, {"hydrogen_bonds_given_to_the_outer_waters": 1, "hydrogen_bonds_taken_from_them": 4, "ωB97M-V_charge_on_them_e": -0.02, "ωB97M-V_chemical_potential_less_that_with_no_outer_waters_kJ_per_mol": 16.0}]}, {"species": "[Ti(C₇H₄O₃)(OH)₄]²⁻", "spin": "singlet", "coordination_number": 6, "shape": "octahedral", "opposite_each_other": ["OH and OH", "OH and carboxyl O of C₇H₄O₃", "OH and phenolic O of C₇H₄O₃"], "bonds_to_the_centre": [{"donor": "phenolic O of C₇H₄O₃", "B3LYP-D4_lengths_Å": [1.971], "ωB97M-V_bond_orders": [0.57]}, {"donor": "carboxyl O of C₇H₄O₃", "B3LYP-D4_lengths_Å": [2.085], "ωB97M-V_bond_orders": [0.39]}, {"donor": "OH", "B3LYP-D4_lengths_Å": [1.925, 1.938, 1.94, 1.949], "ωB97M-V_bond_orders": [0.75, 0.72, 0.73, 0.69]}], "ωB97M-V_charges_e": {"Ti": 1.47, "C₇H₄O₃": -1.34, "OH, on average": -0.53}, "most_positive_proton": {"on": "O", "ωB97M-V_charge_e": 0.382, "B3LYP-D4_bond_length_Å": 0.968}, "ωB97M-V_levels_eV": {"highest filled": -8.118, "lowest empty": 0.779}, "ωB97M-V_dipole_D": 9.63, "ωB97M-V_SMD_solvation_energy_kJ_per_mol": -814.4, "CCSD_T1_diagnostic": 0.0209, "B3LYP-D4_zero_point_energy_kJ_per_mol": 385.7, "symmetry_number": 1, "searched": {"relaxations by the learned potential": 440, "constitutions ranked by DFT": 61, "forms that DFT began to relax": 18}, "other_forms": [{"form": "[TiO(C₇H₄O₃)(OH)₂]²⁻", "spin": "singlet", "shape": "square pyramidal", "donors": {"phenolic O of C₇H₄O₃": 1, "carboxyl O of C₇H₄O₃": 1, "OH": 2, "O": 1}, "free_energy_above_it_with_no_outer_waters_kJ_per_mol": {"ωB97M-V": -18.7, "PBE0-D3(BJ)": -21.8, "r²SCAN-D4": -12.3, "LC-ωPBE-D3(BJ)": -28.2}}], "B3LYP-D4_harmonic_wavenumbers_cm⁻¹": "20 38 86 103 121 138 171 192 194 212 233 253 271 276 285 293 306 308 332 414 429 440 445 468 486 543 549 560 580 589 625 632 658 675 721 781 826 845 893 899 992 1019 1054 1112 1146 1167 1256 1289 1368 1387 1484 1494 1564 1605 1651 3174 3188 3194 3206 3806 3808 3812 3815", "B3LYP-D4_atoms_Å": "Ti 0.000 0.000 0.000; O 0.018 0.027 -1.971; C 0.503 -0.739 -2.932; C 0.076 -0.503 -4.262; C 0.554 -1.268 -5.319; C 1.481 -2.298 -5.089; C 1.912 -2.539 -3.789; C 1.442 -1.783 -2.697; C 1.954 -2.092 -1.329; O 1.459 -1.453 -0.326; O 2.845 -2.958 -1.172; H -0.643 0.302 -4.433; H 0.204 -1.063 -6.334; H 1.858 -2.902 -5.918; H 2.634 -3.334 -3.593; O -1.186 1.514 0.074; O -1.465 -1.269 -0.088; O 0.065 -0.484 1.887; O 1.467 1.244 0.241; H -2.118 1.266 -0.012; H -1.792 -1.597 0.762; H 0.802 -0.055 2.345; H 1.302 2.051 0.749", "forms_compared_with_outer_waters": {"about": "Each is from its own search, and as DFT left it. Their free energies are by ωB97M-V and B3LYP-D4's vibrations, since the learned potential's were in doubt here.", "forms": [{"form": "[Ti(C₇H₄O₃)(OH)₄]²⁻", "spin": "singlet", "shape": "octahedral", "donors": {"phenolic O of C₇H₄O₃": 1, "carboxyl O of C₇H₄O₃": 1, "OH": 4}, "free_energy_kJ_per_mol": 0}, {"form": "[TiO(C₇H₄O₃)(OH)₂]²⁻", "spin": "singlet", "shape": "square pyramidal", "donors": {"phenolic O of C₇H₄O₃": 1, "carboxyl O of C₇H₄O₃": 1, "OH": 2, "O": 1}, "free_energy_kJ_per_mol": 7}]}, "its_clusters_with_outer_waters": [{"hydrogen_bonds_given_to_the_outer_waters": 2, "hydrogen_bonds_taken_from_them": 8, "ωB97M-V_charge_on_them_e": -0.55, "B3LYP-D4_bonds_to_the_centre_Å": {"phenolic O of C₇H₄O₃": [1.943], "carboxyl O of C₇H₄O₃": [2.061], "OH": [1.903, 1.93, 1.959, 1.995]}, "ωB97M-V_chemical_potential_less_that_with_no_outer_waters_kJ_per_mol": -38.7}], "the_first_cluster's_B3LYP-D4_atoms_Å": "Ti 0.000 0.000 0.000; O -0.143 -0.152 -1.931; C 0.698 -0.560 -2.870; C 0.523 -0.083 -4.189; C 1.380 -0.478 -5.211; C 2.437 -1.365 -4.952; C 2.615 -1.847 -3.659; C 1.766 -1.462 -2.604; C 1.987 -2.027 -1.244; O 1.259 -1.609 -0.272; O 2.868 -2.902 -1.063; H -0.302 0.608 -4.380; H 1.226 -0.090 -6.222; H 3.111 -1.674 -5.754; H 3.430 -2.539 -3.441; O -1.259 1.463 0.039; O -1.372 -1.232 0.472; O 0.629 0.047 1.855; O 1.499 1.285 -0.290; H -2.215 1.233 0.047; H -2.069 -0.950 1.098; H 1.412 0.598 1.998; H 1.578 1.601 -1.201; O -1.194 0.946 3.623; H -0.500 0.566 3.018; H -1.305 1.851 3.265; O -0.802 -3.499 1.860; H -0.993 -2.732 1.260; H -0.009 -3.186 2.358; O 1.380 -2.289 3.069; H 2.137 -2.633 2.541; H 1.129 -1.436 2.631; O 1.668 3.334 1.445; H 1.614 2.607 0.764; H 0.735 3.446 1.729; O 3.483 -3.316 1.549; H 3.234 -3.189 0.594; H 3.537 -4.276 1.667; O -3.989 0.830 0.239; H -3.857 0.342 1.087; H -4.506 1.614 0.477; O -0.900 3.062 -2.138; H -1.025 2.485 -1.341; H -0.588 2.450 -2.821; O -1.088 3.260 2.001; H -1.687 3.997 1.814; H -1.183 2.627 1.231; O 3.896 0.477 0.777; H 3.055 0.726 0.319; H 3.796 0.900 1.655; O -3.284 -0.463 2.544; H -2.566 0.045 3.001; H -3.238 -1.381 2.902; O -2.997 -3.077 3.410; H -2.742 -3.126 4.344; H -2.168 -3.290 2.903; O 3.207 1.900 3.169; H 2.645 2.508 2.621; H 3.892 2.464 3.557"}], "run_times": ["a search by a learned potential (OrbMol-v2, with a cheap continuum), with single points by B3LYP-D4 in C-PCM water in PySCF, 3 runs (3 to 16 atoms): 18 to 310 s each on 8 vCPUs (AMD EPYC).", "relaxation of the likeliest forms by B3LYP-D4 in C-PCM water, in PySCF, 6 runs (13 to 23 atoms): 86 to 1,258 s each on 8 vCPUs (AMD EPYC, Intel Xeon).", "a search by a learned potential (OrbMol-v2, with a cheap continuum), with single points and forces by B3LYP-D4 in C-PCM water in PySCF (16 atoms): 226 s on 8 vCPUs (AMD EPYC).", "a search by a learned potential (OrbMol-v2, with a cheap continuum and a closed-shell stand-in for the centre), with single points by B3LYP-D4 in C-PCM water in PySCF (13 atoms): 100 s on 8 vCPUs (Intel Xeon).", "a search by a learned potential (OrbMol-v2, with a cheap continuum and a closed-shell stand-in for the centre), with single points and forces by B3LYP-D4 in C-PCM water in PySCF (16 atoms): 218 s on 8 vCPUs (AMD EPYC).", "relaxation of the likeliest forms by B3LYP-D4 in C-PCM water, in PySCF (3 atoms): 17 s on 4 vCPUs (AMD EPYC).", "vibrations by B3LYP-D4 in C-PCM water, in PySCF, 3 runs (3 to 10 atoms): 5 to 198 s each on 4 vCPUs (AMD EPYC).", "def2-TZVPD single points in PySCF, in four functionals in SMD water, and in ωB97M-V also in C-PCM and a vacuum, 10 runs (3 to 20 atoms): 11 to 1,343 s each on 4 vCPUs (AMD EPYC).", "vibrations by B3LYP-D4 in C-PCM water, in PySCF, 4 runs (13 to 23 atoms): 153 to 918 s each on 16 vCPUs (AMD EPYC, Intel Xeon).", "a search for forms with more bound waters by a learned potential (OrbMol-v2, with a cheap continuum), with single points by B3LYP-D4 in C-PCM water in PySCF, 2 runs (16 to 26 atoms): 36 to 103 s each on 8 vCPUs (AMD EPYC, Intel Xeon).", "a search of outer waters by a learned potential (OrbMol-v2, with a cheap continuum), 9 runs (46 to 59 atoms): 559 to 1,346 s each on 32 vCPUs (AMD EPYC, Intel Xeon).", "relaxation with outer waters by B3LYP-D4 in C-PCM water, in PySCF, 13 runs (46 to 56 atoms): 455 to 1,557 s each on 16 vCPUs (AMD EPYC, Intel Xeon).", "a search of outer waters by a learned potential (OrbMol-v2, with a cheap continuum), with a closed-shell stand-in for the centre, 6 runs (46 to 59 atoms): 797 to 1,368 s each on 32 vCPUs (AMD EPYC, Intel Xeon).", "def2-TZVPD single points in PySCF, in three functionals in SMD water, 7 runs (46 to 52 atoms): 683 to 1,363 s each on 16 vCPUs (AMD EPYC, Intel Xeon).", "vibrations with outer waters by B3LYP-D4 in C-PCM water, in PySCF, 16 runs (46 to 59 atoms): 971 to 3,407 s each on 32 vCPUs (AMD EPYC, Intel Xeon).", "a search by a learned potential (OrbMol-v2, with a cheap continuum), with single points and forces by B3LYP-D4 in C-PCM water in PySCF (29 atoms): 964 s on 16 vCPUs (AMD EPYC).", "a search by a learned potential (OrbMol-v2, with a cheap continuum and a closed-shell stand-in for the centre), with single points and forces by B3LYP-D4 in C-PCM water in PySCF (29 atoms): 896 s on 16 vCPUs (AMD EPYC).", "relaxation of the likeliest forms by B3LYP-D4 in C-PCM water, in PySCF (29 atoms): 918 s on 16 vCPUs (AMD EPYC).", "def2-TZVPD single points in PySCF, in four functionals in SMD water, and in ωB97M-V also in C-PCM and a vacuum, 2 runs (23 atoms): 769 to 833 s each on 8 vCPUs (AMD EPYC).", "def2-TZVPD single points in PySCF, in three functionals in SMD water, 2 runs (56 to 59 atoms): 1,294 to 2,079 s each on 32 vCPUs (AMD EPYC, Intel Xeon).", "relaxation with outer waters by B3LYP-D4 in C-PCM water, in PySCF, 2 runs (59 atoms): 940 to 1,339 s each on 32 vCPUs (AMD EPYC, Intel Xeon)."]}